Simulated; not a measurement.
{"step": "HCOOH* → CHOH* + O*", "covered_by": "CH2CHCHCH2*, 2 in the cell, or 1.8 a nm²", "face": "Mo(110)", "about": "Part of a network of reactions for the thermal atomic layer deposition of Mo on itself. The slab was cut from the crystal at rev-vdW-DF2's lattice (a = 3.149 Å), and is 6.7 Å thick, with its lowest 50% of atoms held. In rev-vdW-DF2's tests of this slab with Cl, CO and an adatom, a finer k-mesh than the energies' moved an energy of adsorption by up to 0.03 eV (1.5%), a wider cell (where the site was the same) by 0.02 eV (0.8%), and more held layers by 0.02 eV (0.9%), where the percentages are of those energies' mean size. ", "method": "Plane-wave PAW DFT in our DFT code. rev-vdW-DF2 made the structures and vibrations, from starts that learned potentials proposed, and r²SCAN+rVV10, optB88-vdW and RPBE are single points on those structures. optB88-vdW is close kin to rev-vdW-DF2, so their agreement shows little. RPBE has no dispersion, so it binds large fragments too weakly, to the slab and to each other. A star marks what is adsorbed. Energies are electronic, with no zero-point energy unless they say so. PET-MAD ran with D3 dispersion. The slab is Mo64, with its lowest 32 atoms held, in a cell of 1.12 nm² by 22.5 Å, with a dipole correction. Its k-mesh is 2×2 shifted for structures and 3×3 for energies, which are extrapolated from a Gaussian smearing of 0.2 eV. Each energy had a search for lower electronic states. rev-vdW-DF2's also tested for a magnet, and the other methods have spin only where it found one. In a bond or a structure the slab's atoms are marked (s) and the layer's (l), and z is from the slab's highest atom under the layer alone. Atoms count as bonded within 1.22 times the sum of their covalent radii plus 0.1 Å, and hollows of different stacking aren't told apart. Wavenumbers are with the slab held still, so by the reduced mass the stretch of a bond to one of its atoms is too low, by up to about half where that atom is much the lighter. The layer is held still too, so the stretch of a heavy atom's bond to one of its light atoms can be several times too low. The layer's copies are spectators, and whatever the equation names is added to them. Every structure has that same count, which stay whole on the slab but are arranged anew, and its energy is taken against the layer alone, as its own search arranged it, which needn't be the lowest way. What is added can squeeze the spectators into the rest of a small cell, which can cost more than on a wide face at this coverage. Only a metal atom that is added, bare or in a complex, may bond to spectators, and not if one of its ligands is their like. Any other bond to one counts as another species, and so as another step. Whether such a layer would form, or last at a process's temperature, isn't tested here. Each reactant and product is at its lowest found, in a cell of its own with the whole layer.", "the_layer_alone_in_rev-vdW-DF2": {"copies_by_their_bonds": {"C to 2 Mo (×4); H to 1 Mo": 1, "C to 1 Mo; C to 2 Mo (×2); C to 3 Mo; H to 1 Mo (×2)": 1}}, "search": "The learned potential PET-MAD began 18 scans and 40 guesses with the bonds half made, tried tops in 80 further arrangements of the spectators, and refined the lowest. DFT tried 3 of its lowest paths, and a lower one may exist. Moves between sites, of the spectators too, are taken to be faster than the step.", "known_errors": ["Against 15 barriers of small molecules on Ru, Rh, Ir and NiAl, derived from measurements (three are those of functionals that match molecular beams, one of them RPBE), the mean absolute error was 0.41 eV (46% of the mean size) in rev-vdW-DF2, 0.50 (55%) in r²SCAN+rVV10, 0.35 (39%) in optB88-vdW and 0.16 (18%) in RPBE. On average rev-vdW-DF2 put the 7 from the gas 0.56 eV (77%) too low, the 5 splittings on the surface 0.29 eV (31%) too low and the 3 recombinations 0.28 eV (22%) too high. In rev-vdW-DF2, 29 differences between them of over 0.2 eV (0.87 on average) were 58% off, and 86% had the right sign. So rev-vdW-DF2 missed our pass mark (0.2 eV and 25%, with differences under 50% off and 85% right in sign). RPBE met it. Trends between faces are barely tested. No measured case had a halogen, a precursor or a large ligand, or was on Mo or a silicide.", "That check is of clean faces. Among spectators only two values were checked, water's binding among O on Ru and CO's barrier to burning among O on Rh (with 0.44 of a layer, against the measured 0.5), and the mean absolute error was 0.18 eV (20% of the mean size) in rev-vdW-DF2, 0.33 (37%) in r²SCAN+rVV10, 0.18 (21%) in optB88-vdW and 0.27 (30%) in RPBE. These are too few for a pass.", "A lower arrangement may exist. A fragment that is no step's reactant has seldom had such a start.", "Of 161 random states and tops on covered faces, a search twice as long from another seed found one lower by over 0.1 eV for 29 (18%), by 1.12 eV at most, and only a higher one for 25. It found one for 1 of the 2 that had none.", "In 14 random cases with no spin in the narrower cells, VASP's r²SCAN+rVV10 gave the saddles' heights over their two ends within 0.008 eV of this program's on average (1.0% of their mean size), and 0.04 eV at worst."], "outcome": "The top is a saddle that was converged on DFT's forces, with a negative curvature along its mode. DFT relaxations from its two sides gave the structures before and after it. Those could stop at 0.05 eV/Å, so either may be a shelf and no true minimum.", "top_above_the_reactants_eV": {"covered": {"rev-vdW-DF2": 0.43, "r²SCAN+rVV10": 0.47, "optB88-vdW": 0.42, "RPBE": 0.26, "range": "0.21 eV, 53% of their mean size (0.05 eV without RPBE)"}, "clean": {"rev-vdW-DF2": 0.38, "r²SCAN+rVV10": 0.4, "optB88-vdW": 0.36, "RPBE": 0.39}}, "top_above_the_free_molecule_eV": {"covered": {"rev-vdW-DF2": -1.19, "r²SCAN+rVV10": -1.39, "optB88-vdW": -1.27, "RPBE": -0.27, "range": "1.12 eV, 109% of their mean size (0.20 eV without RPBE)", "signs": "agree"}, "clean": {"rev-vdW-DF2": -1.31, "r²SCAN+rVV10": -1.54, "optB88-vdW": -1.36, "RPBE": -0.28}}, "top_above_the_products_eV": {"covered": {"rev-vdW-DF2": 1.66, "r²SCAN+rVV10": 1.84, "optB88-vdW": 1.53, "RPBE": 1.55, "range": "0.31 eV, 19% of their mean size (0.31 eV without RPBE)"}, "clean": {"rev-vdW-DF2": 1.51, "r²SCAN+rVV10": 1.61, "optB88-vdW": 1.46, "RPBE": 1.51}}, "reaction_energy_eV": {"covered": {"rev-vdW-DF2": -1.22, "r²SCAN+rVV10": -1.37, "optB88-vdW": -1.11, "RPBE": -1.29, "range": "0.26 eV, 21% of their mean size (0.26 eV without RPBE)", "signs": "agree"}, "clean": {"rev-vdW-DF2": -1.13, "r²SCAN+rVV10": -1.21, "optB88-vdW": -1.1, "RPBE": -1.12}}, "rise_of_the_top_from_the_clean_face_eV": {"rev-vdW-DF2": 0.12, "r²SCAN+rVV10": 0.15, "optB88-vdW": 0.09, "RPBE": 0.01, "range": "0.14 eV, of values near zero (0.06 eV without RPBE)", "signs": "too near zero to tell"}, "rates": {"about": "By transition-state theory, at kT/h over the highest in free energy of the top and the two sides, with no tunnelling, diffusion or count of equivalent paths. Where two fragments meet, a constant is per site, and is to be multiplied by both coverages. The adsorbate's atoms vibrate harmonically on a rigid slab, with imaginary modes and those under 50 cm⁻¹ raised to that, which understates the entropy of what is loosely bound. They leave out the layer's own vibrations and the entropy of its arrangements.", "°C": [200, 300, 400], "forward": {"rev-vdW-DF2_zero_point_change_to_the_top_eV": -0.03, "rev-vdW-DF2_prefactor_over_the_top_at_300_°C_per_s": "2.0e+13", "log10_rate_constant_per_s": {"rev-vdW-DF2": [9.0, 9.8, 10.3], "r²SCAN+rVV10": [8.6, 9.4, 10.1], "optB88-vdW": [9.1, 9.9, 10.4], "RPBE": [10.8, 11.3, 11.6], "range": [2.2, 1.9, 1.5], "range_without_RPBE": [0.5, 0.5, 0.3]}}, "backward": {"rev-vdW-DF2_zero_point_change_to_the_top_eV": 0.07, "rev-vdW-DF2_prefactor_over_the_top_at_300_°C_per_s": "4.0e+12", "log10_rate_constant_per_s": {"rev-vdW-DF2": [-5.8, -2.6, -0.3], "r²SCAN+rVV10": [-7.7, -4.2, -1.7], "optB88-vdW": [-4.4, -1.5, 0.6], "RPBE": [-4.7, -1.7, 0.4], "range": [3.3, 2.7, 2.3], "range_without_RPBE": [3.3, 2.7, 2.3]}}, "from_the_gas": {"about": "Of an ideal gas that is trapped at every collision, and then either leaves or takes this step, on 15 sites a nm². It assumes a free way to where the path begins, which may be a ready hole in the layer, so the real chance may be orders of magnitude lower.", "collisions_per_site_and_s_at_10_Pa": [12000.0, 11000.0, 10000.0], "log10_chance_per_collision_if_the_way_in_is_free": {"rev-vdW-DF2": [0.0, 0.0, 0.0], "r²SCAN+rVV10": [0.0, 0.0, 0.0], "optB88-vdW": [0.0, 0.0, 0.0], "RPBE": [-1.6, -2.0, -2.3], "range": [1.6, 2.0, 2.3], "range_without_RPBE": [0.0, 0.0, 0.0]}}}, "in_rev-vdW-DF2": {"apart": {"HCOOH*": "O to 2 Mo; C to 1 Mo; O to 1 Mo", "CHOH*": "C to 3 Mo; H to 1 Mo", "O*": "O to 3 Mo"}, "along_the_path": {"before": {"eV_against_the_top_on_the_structures_mesh": -0.12, "parting_O1–C2_Å": 1.44, "bonded": "O to 2 Mo; C to 2 Mo; H to 1 Mo"}, "top": {"eV_against_the_top_on_the_structures_mesh": 0.0, "parting_O1–C2_Å": 1.76, "bonded": "O to 3 Mo; C to 1 Mo"}, "after": {"eV_against_the_top_on_the_structures_mesh": -1.33, "parting_O1–C2_Å": 2.86, "bonded": "O to 3 Mo; C to 3 Mo; H to 1 Mo"}}, "at_the_top": {"bonds_to_the_slab_Å": {"O1–Mo(s)": [2.1, 2.12, 2.24], "C2–Mo(s)": [2.12]}, "own_bonds_Å": {"O1–C2": 1.76, "C2–H3": 1.1, "C2–O4": 1.35, "O4–H5": 0.99}, "bader_charge_e": -1.05, "bader_charges_e": {"O1": -1.0, "C2": 0.46, "H3": 0.04, "O4": -1.09, "H5": 0.53}, "work_function_eV": {"the_layer_alone": 3.87, "with_it": 3.93}, "wavenumbers_cm-1": "246i 58 162 233 291 349 457 517 640 1011 1120 1186 1366 2940 3352", "to_the_nearest_spectators_Å": ["H5–H(l) 3.05", "O1–C(l) 3.05"], "structure_Å": "O1 0.00 0.00 1.30; C2 1.59 0.29 1.98; H3 1.71 -0.71 2.42; O4 1.56 1.20 2.98; H5 1.70 2.09 2.55; Mo(s) -0.21 -1.55 -0.11; Mo(s) -1.30 1.14 0.06; Mo(s) 1.52 0.99 -0.03; H(l) 1.26 5.10 2.39; C(l) -1.70 2.46 1.87"}}, "doubts": ["The barrier to getting through the layer from the gas has no estimate here, and may be what limits this step.", "Some of these results are doubtful; see the notes after them."], "notes_on_the_results": {"doubts": ["In rev-vdW-DF2 1 of 5 starts of CHOH* on the clean face didn't stay as they were. The lowest of those became COH* + H*, 0.67 eV below the given state, which may be short-lived."]}, "run_times": ["a search for a fragment's layers with the learned potential PET-MAD (114 atoms): 840 s on 16 vCPUs (AMD EPYC).", "anneals by molecular dynamics, and relaxations with a learned potential, and not DFT (84 atoms): 120 s on one shared H100.", "relaxations with a learned potential, and not DFT (84 atoms): 2 s on one shared H100.", "rev-vdW-DF2 relaxation of a slab in our DFT code, 5 runs (84 atoms): 75 to 103 s each on 16 vCPUs (AMD EPYC, Intel Xeon).", "rev-vdW-DF2 single point on a slab in our DFT code, with a search for lower electronic states, 4 runs (84 to 89 atoms): 33 to 390 s each on 16 vCPUs (AMD EPYC, Intel Xeon).", "a search for a fragment's poses with the learned potential PET-MAD (69 atoms): 295 s on 16 vCPUs (AMD EPYC).", "a search for a step's saddles with the learned potential PET-MAD, 2 runs (69 to 89 atoms): 969 to 1,169 s each on 16 vCPUs (AMD EPYC).", "a search for a fragment's poses among spectators with the learned potential PET-MAD (89 atoms): 507 s on 16 vCPUs (AMD EPYC).", "rev-vdW-DF2 search for a saddle and its ends in our DFT code, with the learned potential PET-MAD choosing the steps (89 atoms): 929 s on 16 vCPUs (AMD EPYC).", "r²SCAN+rVV10 single point on a slab in our DFT code, with a search for lower electronic states, 2 runs (84 to 89 atoms): 179 to 206 s each on 16 vCPUs (AMD EPYC, Intel Xeon).", "optB88-vdW single point on a slab in our DFT code, with a search for lower electronic states, 2 runs (84 to 89 atoms): 70 to 78 s each on 16 vCPUs (AMD EPYC, Intel Xeon).", "RPBE single point on a slab in our DFT code, with a search for lower electronic states, 2 runs (84 to 89 atoms): 57 to 87 s each on 16 vCPUs (AMD EPYC, Intel Xeon).", "rev-vdW-DF2 force constants of an adsorbate by finite differences in our DFT code (89 atoms): 1,401 s on 16 vCPUs (Intel Xeon)."]}